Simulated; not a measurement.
{"formula": "LaSc2Zn3", "space_group": "P4/mmm", "property": "magnetic moments under pressure", "method": {"name": "r²SCAN, from cells of slightly less and more volume with the shape and atoms relaxed, at 0 K", "program": "dft", "known_error": "In our tests of r²SCAN on three strongly magnetic metals, the net moment's fall with pressure was within 12% of the measured one in two of them, but three times too small in YFe₂, and in 29 crystals whose d ln m/d ln V was 1 or more, another meta-GGA found no magnetic order in half, and typically differed by a factor of two in the rest."}, "caution": "The crystal's structure or ground state is in some doubt; see the notes after the results.", "values": {"log_moment_slope_with_log_volume": 1.47, "hydrostatic_bulk_modulus_GPa": 67.3}, "structure": {"cell": {"a": 3.434, "c": 10.601}, "sites": [["La", "1a", 0, 0, 0], ["Sc", "2g", 0, 0, 0.3471], ["Zn", "1d", 0.5, 0.5, 0.5], ["Zn", "2h", 0.5, 0.5, 0.2056]], "relaxed_in": "r²SCAN", "starting_structure": "a calculated one from the Alexandria database"}, "ground_state": {"method": "r²SCAN", "program": "dft", "energy_above_hull_meV_per_atom": 29, "magnetic_order": "ferromagnetic", "kind_of_order_is_decided_in_this_method": false}, "notes_on_the_results": {"notes": ["With 2% less and more volume (steps of 0.02 in ln V), and the shape and atoms relaxed, in the same magnetic order, the pressure changes by +1.40 and −1.29 GPa, which is a bulk modulus of 67.3 GPa. Each 1% of volume changes a by 0.38% and c by 0.23%.", "The integral of the spin density's size, which is 0.08 μB per atom, changes by −2.25% when squeezed and by +3.63% when stretched, so d ln m/d ln V is 1.47. The net moment changes by −0.009 and +0.016 μB per formula unit.", "The remaining notes are on the crystal's structure and ground state.", "The magnetic order is undecided, since the lowest states are too close to rank with confidence. DFT often gives a metal weak moments that the real one lacks, so this one's may not be real."]}, "run_times": {"this_property": ["r²SCAN relaxation in a fixed cell, 7 runs (6 atoms, 726 k-points, spin-polarised): from 13 s (2 steps) to 26 s (3 steps) on 16 vCPUs (AMD EPYC), summing to 2.1 min."]}}